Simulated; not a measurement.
{"formula": "MgAgP", "space_group": "F-43m", "property": "relaxed structure and formation energy", "method": {"name": "r²SCAN", "program": "dft", "known_error": "On compounds other than oxides and halides in our tests, it missed measured formation enthalpies by 0.06 eV per atom and volumes by 1.6% on average. Its competing phases and elements may have used one too. Put on one zero, their energies agreed within 0.13 meV per atom in nine of ten, but about one magnetic run in fifty ended in another state."}, "notes": ["A learned potential took the relaxation's first steps, and DFT finished it. No distortion of lower symmetry was looked for, except any that an order of spins or orbitals brings, so the crystal may be unstable against one.", "The hull is built from a list of measured and predicted phases of these elements, in the same method. Most of those were relaxed by a learned potential and then loosely by DFT, which in a few left the potential's cell as it was.", "In our tests the cohesive energies of 22 transition metals missed by 0.4 eV per atom on average, and a compound carries its elements' errors in proportion.", "The formation energy is relative to hcp Mg, fcc Ag and black P (measured enthalpies usually start from red P or else from white P, which lies higher)."], "caution": "Some of these results are doubtful; see the notes after them.", "values": {"formation_energy_eV_per_atom": -0.406, "energy_above_hull_meV_per_atom": 73, "cohesive_energy_eV_per_atom": 3.06, "band_gap_eV": 0.47, "gap_is_direct": true, "least_direct_gap_eV": 0.47, "density_g_per_cm3": 4.77, "volume_Å3_per_atom": 18.95, "magnetic_order": "none", "dimensions_of_bonding": 3, "is_polar": false, "nearest_neighbours_Å": {"Ag–P": 2.64, "Mg–P": 2.64}, "neighbours": {"Mg": "4 P at 2.64 Å and 6 Ag at 3.05 Å [MgP₄ tetrahedron]", "Ag": "4 P at 2.64 Å and 6 Mg at 3.05 Å [AgP₄ tetrahedron]", "P": "4 Ag at 2.64 Å and 4 Mg at 2.64 Å [PAg₄Mg₄ cube]"}, "lowest_mixture_of_other_formulas": [{"formula": "Mg3P2", "space_group": "Ia-3", "share_of_atoms": 0.5, "formation_energy_eV_per_atom": -0.824, "structure_is_from": "the Materials Project"}, {"formula": "Ag", "share_of_atoms": 0.333}, {"formula": "MgP4", "space_group": "P2_1/c", "share_of_atoms": 0.167, "formation_energy_eV_per_atom": -0.399, "structure_is_from": "the Materials Project"}], "energy_above_that_mixture_meV_per_atom": 73}, "structure": {"cell": {"a": 6.103}, "sites": [["Mg", "4a", 0, 0, 0], ["Ag", "4b", 0.5, 0.5, 0.5], ["P", "4c", 0.25, 0.25, 0.25]], "relaxed_in": "r²SCAN", "before_relaxation": {"source": "a calculated one from the Alexandria database", "space_group": "F-43m", "cell": {"a": 6.148}, "sites": [["Mg", "4a", 0, 0, 0], ["Ag", "4b", 0.5, 0.5, 0.5], ["P", "4c", 0.25, 0.25, 0.25]]}}, "notes_on_the_results": {"notes": ["With a gap as narrow as this crystal's, r²SCAN can put the wrong valley lowest, as it does in Ge.", "Through its 4 P, Mg shares edges with 6 Ag, and corners with 12 Mg (Mg–P–Mg 109°) and 4 Ag. Through its 4 P, Ag shares edges with 6 Mg, and corners with 4 Mg and 12 Ag (Ag–P–Ag 109°).", "Another structure of this formula, one built by analogy with a form of MgCuP, in space group Pnma, lies 51 meV per atom above the crystal.", "No moments survive from a start with parallel spins.", "The band gap is direct, at Γ.", "In r²SCAN, a gap as narrow as this crystal's is often half the real one, or less."]}, "run_times": {"relaxation_and_ground_state": ["The learned potential PET-MAD, first guess at the structure, which DFT may not use (3 atoms): 13 s on 4 vCPUs (AMD EPYC).", "r²SCAN single point, 3 runs (3 atoms): from 5 s (864 k-points) to 8 s (9×9×9 k-mesh) on 4 vCPUs (AMD EPYC), summing to 19 s.", "r²SCAN relaxation (3 atoms, 7×7×7 k-mesh, 4 steps): 6 s on 4 vCPUs (AMD EPYC).", "r²SCAN single point with band energies, 2 runs (3 atoms, 7×7×7 k-mesh): 5 s (bands at 83 k-points) and 5 s (bands at 8 k-points) on 4 vCPUs (AMD EPYC).", "Together these used 3.2 vCPU-minutes."]}}